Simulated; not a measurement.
{"material": "amorphous Al₂Sn₂O₇ on monolayer WSe₂", "family": "amorphous insulators on monolayer channels", "design": {"channel": "WSe2", "host": "Sn", "guest": "Al", "share": 0.5, "nitrogen": 0}, "what": "one periodic stack of amorphous Al₂Sn₂O₇ and monolayer WSe₂, with two interfaces", "formula": "Al24Sn24W12H8O88Se24", "method": "A stack is periodic, with one perfect trigonal prismatic sheet of 12 formula units between the two faces of a film of the insulator. The film was melted and quenched alone by the learned potential PET-MAD, with every mass set to 25 u, and four hydrogens on each face, which extra anions balance (two H₂O in an oxide). Restraints kept it within 21 Å, the anions apart, and each hydrogen on an anion near its face. That potential, with D3's dispersion, laid the sheet on the film and set the stack's height. Then r²SCAN+rVV10 relaxed its atoms for up to about eight steps at Γ, and r²SCAN at one other k-point lined up the sheet and the film's middle by the potentials at their atoms. The insulator's edges are medians over 6 cells of the glass alone, which PET-MAD quenched and r²SCAN relaxed. They are from PBE0 with 1/ε∞ of exact exchange, in one snapshot of PET-MAD's zero-point and 300 K vibrations. The sheet is cut from the 2H crystal, as r²SCAN+rVV10 relaxes that. Its edges are the free sheet's in HSE06, each moved as spin–orbit coupling moves r²SCAN's. The code is our DFT code, but for the crystal, the spin–orbit shifts and the glass's ε∞, which are VASP's.", "check_against_measurements": {"summary": "This method failed its check, against 20 barriers for holes by photoemission on MoS₂ and WS₂ of one or more layers. A change of insulator was 1.31 eV off (root mean square), where 0.5 was allowed and predicting no change gives 1.28. The values were 1.0 eV off, and the worst, one each of TiO₂ and ZnO, 2.5 eV. Three changes of channel on silica were 0.95 eV off, against 0.57. Six conduction edges by internal photoemission were from 0.4 eV too low to 1.4 eV too high. These figures are from before hydrogen was tethered to the anions in the melt. The channel's gap, which the barrier for electrons subtracts, is unchecked, as are the density, the permittivity and the bonds.", "properties": {}}, "caveats": ["The barriers rest on the dipoles of the film's faces, which the potential and the assumed amount of hydrogen set, and the standard errors leave that out. The potential feels no long-range field, and nothing keeps a film unpolarised. So a stack's barriers are for the film's middle, between faces whose own can differ by 2 eV. An insulator that is grown on a sheet may meet it quite differently, and its screening of the sheet's gap isn't included.", "A stack has a gap if r²SCAN gives it over 0.3 eV at its one k-point. The others are averaged in, and the mean is unsound if they are the majority.", "By our own rule, a cell is partly crystallised if its cations' strongest Bragg peak is over half a perfect crystal's. Glassy ones have 0.15 to 0.4 of it, and some lie between.", "The hybrid's gaps of these glasses can miss those of real films by about 2 eV either way. Silica's is 9.9 eV against a measured 8.9 (Afanas'ev and Stesmans, 2000).", "The quick quench leaves defects in some films, such as molecules of water, or silicon with under four anions."], "this_stack": {"electron_barrier_ev": -0.92, "hole_barrier_ev": 3.495, "r2scan_gap_at_one_k_point_ev": 0.965}, "mean_of_all_stacks": {"electron_barrier_ev": -1.092, "hole_barrier_ev": 3.667, "percent_with_a_gap": 81.25}, "partly_crystallised": false, "strongest_bragg_peak_of_the_cations": 0.214, "closest_pair_across_without_hydrogen": {"atoms": "Se–O", "angstrom": 2.98}, "hydrogens_on_no_anion": 0, "quench_ps": 15.0, "structure_from_learned_potential": {"lattice_angstrom": [[11.424, 0.0, 0.0], [-5.712, 9.894, 0.0], [0.0, 0.0, 24.756]], "sites_fractional": [["W", 0.1539, 0.664, 0.0621], ["Se", 0.8207, 0.33, 0.9944], ["Se", 0.8212, 0.3304, 0.1299], ["W", 0.3212, 0.9962, 0.0622], ["Se", 0.9864, 0.6634, 0.9957], ["Se", 0.987, 0.6628, 0.1294], ["W", 0.1542, 0.1628, 0.0621], ["Se", 0.8204, 0.8303, 0.9955], ["Se", 0.8203, 0.829, 0.13], ["W", 0.3213, 0.496, 0.0616], ["Se", 0.9865, 0.1616, 0.9954], ["Se", 0.9887, 0.164, 0.1297], ["W", 0.4875, 0.8302, 0.0625], ["Se", 0.1539, 0.4969, 0.9948], ["Se", 0.153, 0.4954, 0.1279], ["W", 0.4877, 0.3291, 0.0617], ["Se", 0.1539, 0.9953, 0.9951], ["Se", 0.1548, 0.9967, 0.1294], ["W", 0.6545, 0.6629, 0.0623], ["Se", 0.3207, 0.329, 0.9945], ["Se", 0.3214, 0.3301, 0.1289], ["W", 0.8215, 0.9966, 0.0632], ["Se", 0.4881, 0.6633, 0.9953], ["Se", 0.4875, 0.6627, 0.1288], ["W", 0.6552, 0.1648, 0.0625], ["Se", 0.3212, 0.8296, 0.9953], ["Se", 0.3204, 0.8295, 0.1295], ["W", 0.8201, 0.4956, 0.0623], ["Se", 0.4883, 0.162, 0.9944], ["Se", 0.4875, 0.1634, 0.1293], ["W", 0.9867, 0.8298, 0.0626], ["Se", 0.6543, 0.4962, 0.9948], ["Se", 0.6534, 0.4956, 0.1294], ["W", 0.9859, 0.3286, 0.0619], ["Se", 0.6567, 0.9987, 0.9966], ["Se", 0.6539, 0.9969, 0.1299], ["O", 0.6758, 0.4125, 0.618], ["Al", 0.2642, 0.8165, 0.4693], ["Sn", 0.214, 0.4779, 0.6765], ["Sn", 0.7503, 0.1423, 0.5176], ["Sn", 0.1502, 0.6275, 0.8207], ["O", 0.7377, 0.0923, 0.3455], ["Sn", 0.518, 0.8079, 0.3831], ["O", 0.8367, 0.7059, 0.4547], ["O", 0.9893, 0.6002, 0.7794], ["O", 0.2969, 0.2977, 0.4235], ["O", 0.1611, 0.4854, 0.5957], ["Sn", 0.4016, 0.3083, 0.7456], ["O", 0.954, 0.2084, 0.7963], ["O", 0.6064, 0.7069, 0.5191], ["O", 0.1691, 0.8539, 0.6033], ["O", 0.8531, 0.6379, 0.6807], ["O", 0.2124, 0.7682, 0.3055], ["O", 0.4946, 0.0368, 0.815], ["O", 0.3207, 0.9123, 0.7131], ["O", 0.7424, 0.6144, 0.8609], ["Sn", 0.5374, 0.8745, 0.8256], ["Al", 0.9785, 0.063, 0.5006], ["Al", 0.3321, 0.9406, 0.7824], ["Al", 0.6645, 0.0235, 0.692], ["O", 0.2152, 0.5014, 0.8414], ["Al", 0.6296, 0.199, 0.799], ["Sn", 0.7196, 0.3976, 0.5406], ["O", 0.0808, 0.5047, 0.3011], ["O", 0.9373, 0.1377, 0.5665], ["O", 0.6488, 0.9452, 0.5379], ["Sn", 0.8689, 0.0604, 0.3852], ["O", 0.0837, 0.2027, 0.8697], ["Sn", 0.766, 0.4314, 0.383], ["Al", 0.2534, 0.6374, 0.2938], ["O", 0.1546, 0.1259, 0.5119], ["O", 0.8241, 0.5137, 0.3094], ["O", 0.6465, 0.6562, 0.613], ["O", 0.2825, 0.3491, 0.798], ["O", 0.6104, 0.0922, 0.4494], ["O", 0.2848, 0.3435, 0.687], ["O", 0.8115, 0.4271, 0.4686], ["Al", 0.9558, 0.5684, 0.709], ["O", 0.1738, 0.6432, 0.4891], ["O", 0.3709, 0.4062, 0.5795], ["Sn", 0.0129, 0.6502, 0.3226], ["O", 0.2213, 0.8669, 0.4073], ["O", 0.3876, 0.4021, 0.3347], ["O", 0.5208, 0.4949, 0.777], ["O", 0.5769, 0.4485, 0.5114], ["O", 0.8906, 0.3522, 0.3878], ["Sn", 0.9699, 0.7524, 0.844], ["Sn", 0.322, 0.4781, 0.4028], ["O", 0.8468, 0.3925, 0.6955], ["O", 0.7132, 0.1584, 0.7476], ["O", 0.4682, 0.9486, 0.3561], ["Al", 0.1849, 0.8199, 0.6711], ["O", 0.4861, 0.8483, 0.9033], ["Sn", 0.8798, 0.8223, 0.7105], ["Sn", 0.9224, 0.0314, 0.8322], ["Al", 0.0081, 0.3311, 0.5785], ["O", 0.3777, 0.004, 0.2587], ["Al", 0.1241, 0.3315, 0.8121], ["O", 0.323, 0.4773, 0.4875], ["O", 0.3274, 0.789, 0.8103], ["O", 0.0581, 0.6641, 0.8822], ["O", 0.7097, 0.8696, 0.3962], ["O", 0.1554, 0.8835, 0.807], ["Al", 0.4837, 0.1052, 0.4895], ["O", 0.371, 0.1907, 0.5673], ["O", 0.0807, 0.8422, 0.4956], ["O", 0.7329, 0.9588, 0.8465], ["O", 0.8452, 0.0817, 0.686], ["O", 0.3471, 0.5996, 0.7421], ["Sn", 0.2056, 0.0081, 0.5607], ["O", 0.5646, 0.8956, 0.7429], ["O", 0.0753, 0.8743, 0.7025], ["O", 0.3423, 0.9587, 0.5121], ["O", 0.3026, 0.1162, 0.769], ["O", 0.1407, 0.4556, 0.3986], ["O", 0.8775, 0.1244, 0.4656], ["O", 0.9846, 0.6152, 0.4035], ["O", 0.5322, 0.6868, 0.8243], ["O", 0.6132, 0.4654, 0.3989], ["O", 0.0935, 0.4181, 0.7456], ["Al", 0.0214, 0.3607, 0.3459], ["O", 0.0641, 0.39, 0.5083], ["O", 0.3303, 0.6445, 0.2337], ["O", 0.719, 0.2908, 0.8548], ["O", 0.8413, 0.6146, 0.5608], ["O", 0.0167, 0.2078, 0.3434], ["O", 0.8471, 0.3165, 0.5637], ["O", 0.32, 0.093, 0.3416], ["O", 0.9847, 0.996, 0.4285], ["Sn", 0.3492, 0.3051, 0.5058], ["O", 0.0308, 0.2892, 0.6506], ["O", 0.4472, 0.2645, 0.6708], ["Sn", 0.0276, 0.8469, 0.415], ["O", 0.3908, 0.6784, 0.5531], ["O", 0.8911, 0.9143, 0.6389], ["Al", 0.9856, 0.1075, 0.6369], ["Al", 0.5114, 0.7939, 0.51], ["Sn", 0.7338, 0.8575, 0.5873], ["O", 0.6789, 0.7296, 0.7286], ["O", 0.4343, 0.2066, 0.4574], ["Al", 0.7538, 0.5882, 0.6231], ["Al", 0.4717, 0.5853, 0.5824], ["O", 0.1158, 0.6405, 0.6788], ["Sn", 0.5158, 0.7286, 0.7014], ["O", 0.1493, 0.1213, 0.6236], ["O", 0.0034, 0.8185, 0.3367], ["Al", 0.3044, 0.9315, 0.3416], ["O", 0.6011, 0.2498, 0.361], ["Al", 0.614, 0.106, 0.3773], ["O", 0.8473, 0.7365, 0.784], ["Sn", 0.6304, 0.2736, 0.6788], ["O", 0.8866, 0.8944, 0.5338], ["O", 0.4267, 0.8103, 0.4539], ["O", 0.5836, 0.2954, 0.7561], ["Sn", 0.6377, 0.6016, 0.4578], ["Sn", 0.91, 0.2619, 0.7233], ["Al", 0.3212, 0.267, 0.6279], ["Sn", 0.4281, 0.2636, 0.3799], ["O", 0.4054, 0.6001, 0.6455], ["Al", 0.9137, 0.7565, 0.5196], ["Al", 0.665, 0.649, 0.799], ["Al", 0.1405, 0.9875, 0.7574], ["Al", 0.2306, 0.5426, 0.5292], ["O", 0.9674, 0.9118, 0.8765], ["Al", 0.3847, 0.5327, 0.8008], ["O", 0.6068, 0.1942, 0.538], ["O", 0.3628, 0.6492, 0.3464], ["Sn", 0.0132, 0.4811, 0.4517], ["O", 0.6223, 0.1161, 0.6474], ["O", 0.9929, 0.0021, 0.7601], ["O", 0.511, 0.6322, 0.4143], ["O", 0.6187, 0.8757, 0.6449], ["H", 0.4665, 0.0167, 0.2522], ["H", 0.3904, 0.0906, 0.2712], ["H", 0.4632, 0.4744, 0.3158], ["H", 0.2743, 0.5816, 0.2064], ["H", 0.6982, 0.5755, 0.8946], ["H", 0.1529, 0.1876, 0.8845], ["H", 0.5635, 0.8501, 0.9194], ["H", 0.7567, 0.387, 0.8529]]}, "structure_after_r2scan": {"lattice_angstrom": [[11.424, 0.0, 0.0], [-5.712, 9.894, 0.0], [0.0, 0.0, 24.756]], "sites_fractional": [["W", 0.1367, 0.6572, 0.0653], ["Se", 0.8033, 0.3232, 0.9975], ["Se", 0.8037, 0.3229, 0.1332], ["W", 0.3028, 0.989, 0.0654], ["Se", 0.969, 0.6568, 0.9985], ["Se", 0.97, 0.6565, 0.1332], ["W", 0.1365, 0.1561, 0.0652], ["Se", 0.804, 0.824, 0.9977], ["Se", 0.8029, 0.8225, 0.1333], ["W", 0.303, 0.4892, 0.0647], ["Se", 0.9685, 0.1551, 0.998], ["Se", 0.9703, 0.1565, 0.1329], ["W", 0.4699, 0.8237, 0.0648], ["Se", 0.1357, 0.49, 0.9974], ["Se", 0.136, 0.4892, 0.1319], ["W", 0.4693, 0.3227, 0.065], ["Se", 0.1364, 0.989, 0.9978], ["Se", 0.1368, 0.9901, 0.133], ["W", 0.6382, 0.6566, 0.065], ["Se", 0.3026, 0.3223, 0.9973], ["Se", 0.3031, 0.3234, 0.1325], ["W", 0.8031, 0.9893, 0.0659], ["Se", 0.4706, 0.6558, 0.9979], ["Se", 0.472, 0.6569, 0.1313], ["W", 0.6375, 0.1573, 0.0655], ["Se", 0.3025, 0.8228, 0.9974], ["Se", 0.304, 0.823, 0.1328], ["W", 0.8034, 0.489, 0.0657], ["Se", 0.4699, 0.1556, 0.9978], ["Se", 0.4698, 0.1568, 0.1326], ["W", 0.9696, 0.8235, 0.0658], ["Se", 0.6373, 0.4892, 0.9978], ["Se", 0.6361, 0.4892, 0.1326], ["W", 0.9691, 0.3224, 0.0652], ["Se", 0.6383, 0.9917, 0.9983], ["Se", 0.6358, 0.9895, 0.1331], ["O", 0.6825, 0.4146, 0.6177], ["Al", 0.2517, 0.8192, 0.4707], ["Sn", 0.2233, 0.4824, 0.6756], ["Sn", 0.7566, 0.1447, 0.5158], ["Sn", 0.1572, 0.6381, 0.8219], ["O", 0.7412, 0.0903, 0.3443], ["Sn", 0.5181, 0.8099, 0.385], ["O", 0.841, 0.7068, 0.4538], ["O", 0.9956, 0.5983, 0.7789], ["O", 0.3059, 0.3032, 0.4246], ["O", 0.1667, 0.4888, 0.5953], ["Sn", 0.4094, 0.3133, 0.7464], ["O", 0.9623, 0.215, 0.7944], ["O", 0.6096, 0.7102, 0.5188], ["O", 0.1682, 0.856, 0.6019], ["O", 0.8613, 0.6417, 0.6801], ["O", 0.2125, 0.764, 0.3045], ["O", 0.5016, 0.0418, 0.8132], ["O", 0.3293, 0.9227, 0.7106], ["O", 0.7479, 0.6243, 0.8621], ["Sn", 0.5426, 0.8802, 0.8257], ["Al", 0.9857, 0.0632, 0.5], ["Al", 0.3391, 0.9466, 0.7804], ["Al", 0.6708, 0.0268, 0.6905], ["O", 0.2218, 0.5096, 0.8393], ["Al", 0.6393, 0.203, 0.7983], ["Sn", 0.7239, 0.398, 0.5405], ["O", 0.0787, 0.5006, 0.3021], ["O", 0.9451, 0.1376, 0.5652], ["O", 0.6581, 0.9494, 0.5373], ["Sn", 0.8706, 0.0581, 0.385], ["O", 0.0876, 0.2115, 0.8695], ["Sn", 0.7701, 0.432, 0.3836], ["Al", 0.2522, 0.6317, 0.296], ["O", 0.1627, 0.1249, 0.5107], ["O", 0.8232, 0.5112, 0.3096], ["O", 0.6558, 0.6595, 0.6115], ["O", 0.2891, 0.3553, 0.7975], ["O", 0.6171, 0.0943, 0.4474], ["O", 0.2935, 0.3489, 0.6865], ["O", 0.8172, 0.4284, 0.4688], ["Al", 0.9642, 0.5718, 0.7087], ["O", 0.1769, 0.6436, 0.4876], ["O", 0.3772, 0.4115, 0.5787], ["Sn", 0.0126, 0.6471, 0.3199], ["O", 0.2232, 0.8681, 0.4048], ["O", 0.3867, 0.4018, 0.335], ["O", 0.5283, 0.5004, 0.7764], ["O", 0.5828, 0.452, 0.5111], ["O", 0.8914, 0.3481, 0.3881], ["Sn", 0.9741, 0.76, 0.8458], ["Sn", 0.3263, 0.4812, 0.403], ["O", 0.8551, 0.3965, 0.6931], ["O", 0.7195, 0.1637, 0.7448], ["O", 0.4708, 0.9491, 0.3551], ["Al", 0.1907, 0.8261, 0.6704], ["O", 0.4779, 0.8458, 0.9012], ["Sn", 0.8868, 0.8257, 0.7106], ["Sn", 0.9281, 0.0401, 0.8327], ["Al", 0.0145, 0.3325, 0.578], ["O", 0.3565, 0.991, 0.2614], ["Al", 0.1309, 0.3387, 0.8119], ["O", 0.3292, 0.4835, 0.4872], ["O", 0.334, 0.7937, 0.8058], ["O", 0.0632, 0.6722, 0.8829], ["O", 0.7102, 0.8705, 0.3979], ["O", 0.1611, 0.8867, 0.806], ["Al", 0.4891, 0.1053, 0.4874], ["O", 0.3818, 0.1992, 0.5681], ["O", 0.0868, 0.832, 0.4913], ["O", 0.7384, 0.9694, 0.8437], ["O", 0.8517, 0.0847, 0.6849], ["O", 0.3548, 0.6038, 0.7407], ["Sn", 0.2165, 0.0185, 0.5631], ["O", 0.5723, 0.9004, 0.7417], ["O", 0.0827, 0.8822, 0.7018], ["O", 0.3444, 0.9642, 0.5118], ["O", 0.308, 0.1211, 0.7688], ["O", 0.1405, 0.4472, 0.3983], ["O", 0.8839, 0.1243, 0.4649], ["O", 0.987, 0.6122, 0.4013], ["O", 0.5388, 0.6929, 0.8232], ["O", 0.618, 0.4667, 0.3992], ["O", 0.1014, 0.4209, 0.7424], ["Al", 0.0207, 0.3552, 0.3455], ["O", 0.07, 0.3915, 0.5079], ["O", 0.3383, 0.6264, 0.2411], ["O", 0.738, 0.2936, 0.8519], ["O", 0.8481, 0.6143, 0.5597], ["O", 0.0175, 0.2031, 0.3425], ["O", 0.8525, 0.3163, 0.5627], ["O", 0.3244, 0.0957, 0.3437], ["O", 0.9894, 0.9947, 0.4276], ["Sn", 0.3591, 0.3103, 0.5056], ["O", 0.0381, 0.2897, 0.6486], ["O", 0.4554, 0.2698, 0.6713], ["Sn", 0.0301, 0.8455, 0.412], ["O", 0.3953, 0.6828, 0.5536], ["O", 0.8993, 0.9181, 0.6382], ["Al", 0.9926, 0.1099, 0.636], ["Al", 0.5153, 0.7996, 0.5107], ["Sn", 0.743, 0.8603, 0.5865], ["O", 0.6865, 0.7331, 0.728], ["O", 0.4434, 0.2115, 0.4572], ["Al", 0.7621, 0.5907, 0.6226], ["Al", 0.4793, 0.5909, 0.5815], ["O", 0.1231, 0.6481, 0.6776], ["Sn", 0.5243, 0.7333, 0.7013], ["O", 0.159, 0.1269, 0.623], ["O", 1.0, 0.8135, 0.3344], ["Al", 0.308, 0.9341, 0.3387], ["O", 0.6063, 0.2519, 0.3603], ["Al", 0.6172, 0.1066, 0.3747], ["O", 0.8541, 0.7366, 0.7835], ["Sn", 0.6376, 0.2758, 0.6793], ["O", 0.8964, 0.8939, 0.5329], ["O", 0.4301, 0.8154, 0.4552], ["O", 0.5911, 0.2998, 0.7563], ["Sn", 0.6425, 0.6053, 0.4574], ["Sn", 0.9178, 0.2658, 0.7215], ["Al", 0.3316, 0.2747, 0.6282], ["Sn", 0.4341, 0.2674, 0.3795], ["O", 0.4154, 0.6048, 0.6449], ["Al", 0.9231, 0.7555, 0.5181], ["Al", 0.6722, 0.654, 0.7995], ["Al", 0.1455, 0.9927, 0.7578], ["Al", 0.2363, 0.5468, 0.5288], ["O", 0.9729, 0.9203, 0.876], ["Al", 0.3906, 0.5388, 0.8004], ["O", 0.612, 0.1949, 0.5364], ["O", 0.3581, 0.6503, 0.3512], ["Sn", 0.0178, 0.4799, 0.4505], ["O", 0.6276, 0.1193, 0.6457], ["O", 0.9963, 0.0044, 0.7606], ["O", 0.5169, 0.6336, 0.4129], ["O", 0.6267, 0.8787, 0.6434], ["H", 0.3834, 0.95, 0.2335], ["H", 0.402, 0.0877, 0.2566], ["H", 0.4477, 0.4663, 0.3088], ["H", 0.2899, 0.5749, 0.21], ["H", 0.7047, 0.5895, 0.8964], ["H", 0.1537, 0.1993, 0.8891], ["H", 0.522, 0.801, 0.917], ["H", 0.7767, 0.39, 0.8524]]}, "definitions": "The barrier for holes is the channel's valence edge less the insulator's, and that for electrons is the insulator's conduction edge less the channel's. By our own rule, the glass's valence edge passes over one filled level for every 20 anions, which in oxides usually puts it 0.2 to 0.7 eV under the highest, and with nitrogen can put it further. Its conduction edge passes over up to as many empty levels that are spread over fewer than ten atoms.", "run_times": ["r²SCAN and HSE06 on the channel in our DFT code, 2 runs (3 to 12 atoms): 24 to 45 s each on 16 vCPUs (AMD EPYC, Intel Xeon).", "melt, quench and vibrations of the glass with PET-MAD, 6 runs (121 atoms): 2,527 to 3,013 s each on 4 vCPUs (AMD EPYC).", "r²SCAN relaxation of the glass in our DFT code, 6 runs (121 atoms): 102 to 208 s each on 16 vCPUs (AMD EPYC, Intel Xeon).", "levels of the glass in our DFT code, once with HSE06 and twice with dielectric-dependent PBE0, 6 runs (121 atoms): 276 to 430 s each on 16 vCPUs (AMD EPYC, Intel Xeon).", "melt and quench of the film with PET-MAD, 16 runs (144 atoms): 839 to 2,381 s each on 4 vCPUs (AMD EPYC, Intel Xeon).", "relaxation of the sheet on the film with PET-MAD and D3, 16 runs (180 atoms): 289 to 838 s each on 4 vCPUs (AMD EPYC, Intel Xeon).", "r²SCAN+rVV10 relaxation of the stack in our DFT code, 16 runs (180 atoms): 81 to 252 s each on 16 vCPUs (AMD EPYC, Intel Xeon)."]}